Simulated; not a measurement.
{"formula": "BaMg2Sb2", "space_group": "P-3m1", "property": "point defect", "of": {"defect": "interstitial H"}, "method": {"name": "DD-RSH-CAM supercell at one k-point, with the atoms held where r²SCAN+rVV10 left them after a search in PBEsol, and corrected for its size", "program": "Our DFT code for the hybrid's energies, with VASP 6.6.1 for the search and the defect's orbitals, our DFT code for the band gap and the permittivities, and pydefect 0.10.1 for the correction", "known_error": "Hydrogen's levels were 0.13 eV from measured ones on average in eight semiconductors. Those checks against measurement, and any on this hybrid's levels in the notes, took its energies from VASP, and weren't repeated with our DFT code's, which are used here."}, "notes": ["Charges from +1 to −1 were calculated, in a supercell of 50 atoms whose images lie 11.6 Å apart. There, at one mean-value k-point, away from Γ, VASP relaxed ten defect structures with PBEsol, and then, with r²SCAN+rVV10, the best at each charge that the defect held. A relaxation stops, often at its first step in the second functional, once it is predicted to gain under 4 meV more in the first or 8 meV in the second, and that gain is counted. One that runs out of steps may have up to 50 meV left. The size correction (after Kumagai and Oba) uses a static permittivity of 13.7 to 15.5 by axis.", "Only its likeliest places were calculated, so a lower one may have been missed. Only the nearest neighbours are listed, so longer bonds may be left out.", "The remaining notes are on the crystal's structure and ground state.", "Without spin–orbit coupling, a narrow gap in r²SCAN+rVV10 of a compound of Sb, Te, Hg or Tl can be too wide as well as too narrow.", "With spin–orbit coupling a gap in r²SCAN+rVV10 is usually too narrow, so it needn't be nearer the real one than the gap without."], "caution": "The crystal's structure or ground state is in some doubt; see the notes after the results.", "values": {"host_band_gap_eV": 1.46, "stable_charges": [1, -1], "transition_levels": [{"charges": "+1/-1", "above_valence_band_eV": 0.55, "below_conduction_band_eV": 0.91}]}, "structure": {"cell": {"a": 4.773, "c": 8.145}, "sites": [["Ba", "1a", 0, 0, 0], ["Mg", "2d", "1/3", "2/3", 0.3764], ["Sb", "2d", "1/3", "2/3", 0.7316]], "relaxed_in": "r²SCAN+rVV10", "starting_structure": "a measured one from the Crystallography Open Database"}, "ground_state": {"method": "r²SCAN+rVV10", "program": "our DFT code", "energy_above_hull_meV_per_atom": 0, "magnetic_order": "none"}, "notes_on_the_results": {"notes": ["VASP then ran DD-RSH-CAM on four of the defect's structures and on the perfect cell, with the atoms held. Those are the states that were stable in r²SCAN or might become so, and the hybrid hasn't tested any other charge. The valence-band top is the perfect cell's highest level, moved by r²SCAN's step from its k-point to the true top, and the gap of 1.5 eV is DD-RSH-CAM's by our DFT code. These values leave out spin–orbit coupling, which narrows the ground state's gap by 0.21 eV. DD-RSH-CAM's share of exact exchange falls from 100% at short range to 11% at long range, which is the inverse of the crystal's electronic permittivity, and is half way between at 0.4 Å. Our DFT code then ran each of VASP's DD-RSH-CAM supercells again, with its own PAW files, starting from VASP's spins, and sought no other spin. The hybrid's energies and forces, the potentials for its size corrections and the perfect cell's levels are all our DFT code's. VASP's runs give only the shapes and heights of the defect's orbitals, which decide whether a state counts, and the atoms' shares of the spin.", "As the Fermi level rises through the gap, the defect's charge goes from +1 to −1. (+1/−1) lies 0.55 eV above the valence-band top and 0.91 eV below the conduction-band bottom. It takes more than one electron at once (negative U), and there the charge 0 lies 0.43 eV higher.", "Counting from the valence-band top, the study from r²SCAN+rVV10's energies, in HSE06's gap of 1.4 eV, has (+1/−1) at 0.41 eV. That puts (+1/−1) 0.95 eV below HSE06's conduction-band bottom.", "At a charge of +1, it has 1 Sb at 1.79 Å and 1 Mg at 2.11 Å. At a charge of −1, it has 1 Mg at 1.96 Å and 3 Ba at 2.69 Å.", "The remaining notes are on the crystal's structure and ground state.", "Learned potentials relaxed some other structures of this formula and put them higher, and DFT didn't calculate them, so one may still be lower."]}, "run_times": {"this_property": ["Our DFT code, r²SCAN DFPT permittivity and Born charges with their ground state (5 atoms, 144 k-points, 726-point k-mesh for the density and further k-points of its own for the field's response): 1.8 min on 4 vCPUs (AMD EPYC).", "Our DFT code, RPA@r²SCAN dielectric matrix at one q-point with its ground state (5 atoms, 4 k-points, 670 empty bands, 150 eV screening cutoff): 7 s on 16 vCPUs (AMD EPYC).", "Our DFT code, DD-RSH-CAM single point (5 atoms, 144 k-points): 36 s on 16 vCPUs (AMD EPYC).", "Our DFT code, DD-RSH-CAM's screened stand-in single point with band energies (5 atoms, 144 k-points, bands at 2 k-points): 62 s on 16 vCPUs (AMD EPYC).", "Our DFT code, r²SCAN single point, 2 runs (5 atoms): 6 s (75 k-points) and 9 s (288 k-points) on 4 vCPUs.", "Our DFT code, r²SCAN single point with band energies, 3 runs (5 atoms, 75 k-points): from 7 s (bands at 18 k-points) to 12 s (bands at 68 k-points) on 4 vCPUs (AMD EPYC), summing to 30 s.", "Our DFT code, HSE06 single point with band energies (5 atoms, 144 k-points, bands at 2 k-points): 50 s on 16 vCPUs (AMD EPYC).", "Our DFT code, r²SCAN single point with band energies (5 atoms, 144 k-points, bands at 4 k-points): 7 s on 4 vCPUs (AMD EPYC).", "Our DFT code, r²SCAN DFPT Γ-point phonons, permittivity and Born charges with their ground state (5 atoms, 144 k-points, 405-point k-mesh for the density and further k-points of its own for the field's response): 33 s on 16 vCPUs (AMD EPYC).", "pydefect, finite-size charge corrections, 17 runs: 2 to 4 s each on 4 vCPUs, summing to 40 s.", "Our DFT code, DD-RSH-CAM single point of a supercell, 5 runs (1 k-point): from 3.4 min (51 atoms) to 12 min (51 atoms, spin-polarised) on 4 vCPUs (Intel Xeon), summing to 36 min.", "Its runs, timed or not, include those on the perfect crystal, and the semilocal search for the defect's structures."]}}